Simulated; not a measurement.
{"formula": "LuAg2", "space_group": "I4/mmm", "property": "relaxed structure and ground state", "method": {"name": "r²SCAN", "program": "dft", "in_general": "The crystal is relaxed with density functional theory in a plane-wave PAW code, using r²SCAN, a meta-GGA functional, with spin. DFT starts from a learned potential's guess (PET-MAD or PET-OMat) where that lies near the starting structure, and from the starting structure too where the guess goes far. A few collinear magnetic orders are tried wherever a moment survives, and the relaxation keeps the starting symmetry unless such an order lowers it. All this is at 0 K, for perfectly ordered crystals, without zero-point energy, spin–orbit coupling, a Hubbard U or long-range dispersion forces."}, "structure": {"cell": {"a": 3.634, "c": 9.112}, "sites": [["Lu", "2a", 0, 0, 0], ["Ag", "4e", 0, 0, 0.3307]], "relaxed_in": "r²SCAN", "starting_structure": "a calculated one from the Materials Project", "before_relaxation": {"space_group": "I4/mmm", "cell": {"a": 3.638, "c": 9.055}, "sites": [["Lu", "2a", 0, 0, 0], ["Ag", "4e", 0, 0, 0.3316]]}}, "values": {"volume_Å3_per_atom": 20.06, "density_g_per_cm3": 10.78, "formation_energy_eV_per_atom": -0.312, "cohesive_energy_eV_per_atom": 3.67, "band_gap_eV": 0.0, "magnetic_order": "none"}, "notes_on_the_results": {"notes": ["Relaxed LuAg₂: space group I4/mmm, 3 atoms in the primitive cell, 20.06 Å³ per atom, 10.78 g/cm³", "Neighbours: Lu has 10 Ag (8 at 3.00 and 2 at 3.01 Å) and 4 Lu at 3.63 Å. Ag has 5 Ag (4 at 2.96 and 1 at 3.08 Å) and 5 Lu (4 at 3.00 and 1 at 3.01 Å).", "Formation energy: −0.312 eV per atom, from hcp Lu (space group P6_3/mmc, ferromagnetic in r²SCAN, unlike the real metal; the moments lower it by about 25 meV per atom) and fcc Ag (space group Fm-3m).", "Magnetism: no moments. No lower state came from starting with parallel spins.", "Band gap (r²SCAN): none, so it is a metal. The density of states at the Fermi level, averaged over about 0.1 eV, is 0.32 per eV per atom."]}, "run_times": {"this_calculation": ["r²SCAN single point, 4 runs (3 atoms): from 5 s (512 k-points, light settings) to 8 s (147 k-points, spin-polarised) on 4 vCPUs (AMD EPYC), summing to 27 s.", "r²SCAN relaxation (3 atoms, 600 k-points, 4 steps): 9 s on 4 vCPUs (AMD EPYC).", "r²SCAN relaxation (3 atoms, 3,888 k-points, 5 steps): 12 s on 16 vCPUs (AMD EPYC).", "r²SCAN single point with band energies (3 atoms, 864 k-points, bands at 336 k-points): 15 s on 4 vCPUs (AMD EPYC).", "Together these used 6.6 vCPU-minutes."]}}